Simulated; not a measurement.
{"formula": "Sc5Sb2", "space_group": "Cmcm", "property": "a calculation that gave no result", "of": {"calculation": "magnetocrystalline anisotropy", "settings": {"functional": "r2SCAN", "self-consistent": false}}, "method": {"name": "magnetocrystalline anisotropy, for the crystal as relaxed in r²SCAN", "program": "dft"}, "caution": "The crystal's structure or ground state is in some doubt; see the notes after the results.", "structure": {"cell": {"a": 4.254, "b": 36.491, "c": 4.233}, "sites": [["Sc", "4c", 0, 0.0343, 0.25], ["Sc", "4c", 0, 0.2499, 0.25], ["Sc", "4c", 0, 0.4645, 0.25], ["Sc", "4c", 0, 0.6099, 0.25], ["Sc", "4c", 0, 0.8238, 0.25], ["Sb", "4c", 0, 0.6901, 0.25], ["Sb", "4c", 0, 0.9046, 0.25]], "relaxed_in": "r²SCAN", "starting_structure": "a calculated one from the Alexandria database"}, "ground_state": {"method": "r²SCAN", "program": "dft", "energy_above_hull_meV_per_atom": 22, "magnetic_order": "ferrimagnetic", "kind_of_order_is_decided_in_this_method": false}, "notes_on_the_results": {"notes": ["The anisotropy is not settled, since the spins' response to spin–orbit coupling could not be solved.", "The remaining notes are on the crystal's structure and ground state.", "The magnetic order is undecided, since the lowest states are too close to rank with confidence. DFT often gives a metal weak moments that the real one lacks, so this one's may not be real."]}, "run_times": {"this_calculation": ["r²SCAN single point with force-theorem magnetic anisotropy, stopped by an error (14 atoms, 108 k-points, spin-polarised): 60 s on 16 vCPUs (AMD EPYC)."]}}